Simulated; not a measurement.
{"property": "charge levels of a point defect", "host": "wurtzite GaN", "formula": "GaN", "space_group": "P6_3mc", "defect": "S on a site of N", "symbol": "S_N", "method": "The defects' values and the gaps are calculated by DFT, and not measured. The main ones are the hybrid HSE06's, with r²SCAN's beside them where those were obtained. The program is the DFT code, a plane-wave PAW code, at 420 eV, with one mean-value k-point in each supercell. In every functional the cell is held at r²SCAN's lattice, and the host's sites and the distances between them are r²SCAN's. At each charge r²SCAN relaxed many starts in the small cell (sites, bonds made or broken, spins and random moves), and the best of those in the main cell. HSE06 then relaxed the best few at the charges that might be stable, with further starts where a carrier might settle on one atom. Charged cells have Kumagai and Oba's correction (Phys. Rev. B 89, 195205), by our own code, with the static permittivity. Band edges are the perfect crystal's in the same functional, a hybrid's from a coarse mesh plus r²SCAN's change to a fine one, and they aren't shifted to the measured gap. As a check of the size, r²SCAN's lowest structures were relaxed again in the large cell. There is no spin–orbit coupling, dispersion term or vibrational energy. Each run's spin is collinear and fixed. Open shells with no net spin were tried only on dangling bonds in a covalent crystal, or where some moments had turned over by themselves. Holes on separate anions were mostly tried only with parallel spins, so their net spin is undecided.", "known_error": "Against 60 measured levels of pairs, most of them in Si and none a deep one in an oxide, this method's HSE06 missed by 0.09 eV on average and by at most 0.42, so close levels or spins may be in the wrong order, and 14 of the 60 came out metastable or at or beyond a band's edge. Against 18 measured binding energies HSE06 missed by 0.21 eV on average and by at most 0.74, nearly always binding too strongly. Other functionals' values weren't checked against measurements. Levels in wide-gap oxides and nitrides are probably less sure, since they move with the share of exact exchange. The large cell moved about 95% of r²SCAN's levels and bindings by 0.09 eV or less, though it tends to move a layered host's further. Searching 61 defects again, with three times the random moves, found a lower state in HSE06 for 5 of them, by 0.2 to 0.5 eV, and at 7 of 183 stable charges.", "definitions": "Each charge has the lowest sites, shape and spin that were found for it, so a level may join states on unlike sites. Levels are thermodynamic. Stable charges, structures and unlabelled values are HSE06's. A level at or just beyond an edge is of a localised state, and may lie inside the real gap, above all where HSE06's is too narrow. Another functional's values are for the same charges, from its own valence band, and may lie outside its own gap. They're left out where no such state was obtained in it, or its lowest isn't counted. A state isn't counted if a carrier has over 30% of its weight spread on the far half of the atoms, so shallow, hydrogen-like levels are missing, and such a donor or acceptor shows as charged across the gap. Nor is one in which the host breaks down at an extreme charge, by joining its anions with more holes than the parts bring or by further atoms leaving their sites, though most that have a milder charge's shape do count, as do most pairs with v_O at +2. Such states weren't searched in full. A state's energy is its cell's less the perfect cell's, with its electrons exchanged at the valence band's top and no reservoir for its atoms. Its nearest atoms are in Å from its middle. An atom's moment is the spin in its share of the cell, which can be a neighbour's dangling bond's. A small v is a vacancy.", "notes_with_values_in_HSE06_unless_they_name_another_method": [], "band_gap_eV": {"HSE06": 3.2, "r2SCAN": 2.35}, "stable_charges_in_HSE06": [1], "charge_transition_levels": [], "states": [{"method": "HSE06", "charge": 1, "stable_for_fermi_levels_eV": [0.0, 3.2], "net_spin_μB": 0, "structure": "One S lies on a 4-fold site of N, with 4 Ga at 2.25 to 2.27 Å.", "energy_eV": {"HSE06": -519.792}, "of_which_Kumagai_Oba_correction_eV": 0.233, "nearest_atoms": ["S 0.00 0.00 0.00", "Ga 1.84 1.06 0.76", "Ga 0.00 -2.12 0.76", "Ga -1.84 1.06 0.76", "Ga 0.00 0.00 -2.27"]}], "search": {"charges_tried": [-1, 0, 1, 2, 3], "r2SCAN_relaxations_in_the_small_cell": 163, "r2SCAN_relaxations_in_the_main_cell": 5, "HSE06_relaxations": 1}, "host_crystal": {"lattice": "relaxed in r²SCAN", "primitive_cell_Å": ["3.1830 0.0000 0.0000", "-1.5915 2.7566 0.0000", "0.0000 0.0000 5.1833"], "atoms_Å": ["Ga 0.0000 1.8377 0.0001", "Ga 1.5915 0.9189 2.5917", "N 0.0000 1.8377 1.9530", "N 1.5915 0.9189 4.5447"], "static_permittivity_in_r2SCAN_xx_yy_zz": [9.6, 9.6, 10.6], "supercells": {"small": {"atoms": 72, "nearest_image_Å": 9.9}, "main": {"atoms": 156, "nearest_image_Å": 12.6, "matrix": [[3, -1, 1], [-2, -3, 2], [1, -2, -2]], "k_point": [0.23, 0.27, 0.25]}, "large": {"atoms": 312, "nearest_image_Å": 16.4}}}, "run_times": ["search of many r²SCAN relaxations, four at a time, in the small cell, 5 runs (72 atoms): 241 to 743 s each on 16 vCPUs (AMD EPYC).", "r²SCAN relaxation, in the main cell, 6 runs: 49 to 116 s each on 8 vCPUs (AMD EPYC).", "HSE06 band edges, in the primitive cell (4 atoms): 11 s on 32 vCPUs (AMD EPYC).", "r²SCAN band edges, in the primitive cell, 2 runs (4 atoms): 6 to 9 s each on 32 vCPUs (AMD EPYC).", "HSE06 relaxation, in the main cell, 2 runs: 6 s each on one H100.", "r²SCAN relaxation, in the large cell: 58 s on 32 vCPUs (AMD EPYC).", "r²SCAN relaxation, in the large cell: 6 s on one H100."]}